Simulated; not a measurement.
{"formula": "YPd4Sn", "space_group": "Pbam", "property": "electric field gradients and quadrupole couplings", "method": {"name": "r²SCAN", "program": "our DFT code", "known_error": "In our tests on 74 crystals, 83 quadrupole couplings of various elements lay typically 10% from the measured ones, and within 25% four times in five, though small ones can be far off."}, "notes": ["The gradients are for atoms at rest. Vzz is the tensor's principal value of largest size. A coupling is the size of eQVzz/h, for the isotope's tabulated quadrupole moment Q (Stone, IAEA, INDC(NDS)-0833, 2021). A site's number counts its element's sites in the structure's order.", "Spin–orbit coupling is left out, which can move the gradients at and beside Sn. In our tests it moved some heavy elements' by next to nothing, and Bi's in Bi₂Se₃ by over half."], "caution": "Some of these results are doubtful; see the notes after them.", "structure": {"cell": {"a": 5.425, "b": 8.924, "c": 4.572}, "sites": [["Y", "2a", 0, 0, 0], ["Pd", "4g", 0.0376, 0.3344, 0], ["Pd", "4h", 0.1615, 0.7887, 0.5], ["Sn", "2d", 0, 0.5, 0.5]], "relaxed_in": "r²SCAN", "starting_structure": "a calculated one from the Alexandria database"}, "values": {"sites": {"Y": {"Vzz_1e21_V_per_m2": -8.14, "asymmetry": 0.3}, "Pd1": {"Vzz_1e21_V_per_m2": -5.21, "asymmetry": 0.55, "Vzz_axis": "along c", "isotope": "105Pd", "quadrupole_coupling_size_MHz": 83.2, "highest_NQR_line_MHz": 23.7}, "Pd2": {"Vzz_1e21_V_per_m2": 7.26, "asymmetry": 0.49, "Vzz_axis": "at 64° to its shortest bond (to Sn)", "isotope": "105Pd", "quadrupole_coupling_size_MHz": 116, "highest_NQR_line_MHz": 33.3}, "Sn": {"Vzz_1e21_V_per_m2": 15.3, "asymmetry": 0.8}}}, "ground_state": {"method": "r²SCAN", "program": "our DFT code", "energy_above_hull_meV_per_atom": 50, "magnetic_order": "none"}, "notes_on_the_results": {"notes": ["By Löwdin's projections, Pd1's d orbitals hold 9.38 electrons, and dxy + dx²−y² − (dxz + dyz)/2 − dz² is +0.07, with z along the axis of Vzz; Pd2's d orbitals hold 9.38 electrons, and dxy + dx²−y² − (dxz + dyz)/2 − dz² is −0.04, with z along the axis of Vzz. These counts move charge from anions to cations, so they compare only between sites with like neighbours, and to about 0.03 electron. A positive imbalance makes Vzz more positive, but uneven p orbitals, which aren't counted, often outweigh it.", "The gradient at Pd1 and Pd2 is what is left of large parts that cancel. In our repeats of gradients over 0.3 × 10²¹ V/m² that passed our other checks, our DFT code's and VASP's sizes differed by over a quarter at 3 of 36 sites of Pd and 12 of 55 of Pt.", "At Y and Sn, a coarser mesh of k-points may change the gradient by up to a quarter, or by 0.04 × 10²¹ V/m² where it is small.", "Where the asymmetry is near 1, Vzz's sign and axis say little."]}, "run_times": {"this_property": ["Our DFT code, r²SCAN single point with electric field gradients (12 atoms, 800 k-points): 22 s on 16 vCPUs (AMD EPYC).", "Our DFT code, r²SCAN single point with electric field gradients (12 atoms, 384 k-points): 43 s on 4 vCPUs (Intel Xeon).", "Our DFT code, r²SCAN single point (12 atoms, 384 k-points): 58 s on 4 vCPUs (Intel Xeon).", "Together these used 13 vCPU-minutes."]}}